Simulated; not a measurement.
{"formula": "Ta2NbRh3", "space_group": "P4/mmm", "property": "Bader charges", "method": {"name": "r²SCAN, with Bader's analysis of the density", "program": "our DFT code", "known_error": "In our tests on over 100 crystals, our DFT code's and VASP's mean charges of an element differed by 0.01 e in the median, and by about 0.3 e at most, in perchlorates, where our DFT code's match a calculation with all the electrons."}, "notes": ["A Bader charge is not an oxidation state: in a salt it's usually smaller, and in an alloy it also counts how the atoms share the space.", "Our own script averages the atoms' charges, and gives any maximum of the density on a bond between two like atoms of a non-metal or metalloid to those atoms.", "Electrons between the atoms, as in an electride, count as an atom's unless the density has a maximum there.", "The values leave out spin–orbit coupling."], "structure": {"cell": {"a": 2.855, "c": 11.495}, "sites": [["Ta", "2g", 0, 0, 0.3333], ["Nb", "1a", 0, 0, 0], ["Rh", "1d", 0.5, 0.5, 0.5], ["Rh", "2h", 0.5, 0.5, 0.1691]], "relaxed_in": "r²SCAN", "starting_structure": "a calculated one from the Alexandria database"}, "values": {"mean_charges_e": {"Ta": 1.09, "Nb": 1.02, "Rh": -1.07}, "mean_basin_volumes_Å3": {"Ta": 13.7, "Nb": 13.8, "Rh": 17.5}}, "ground_state": {"method": "r²SCAN", "program": "our DFT code", "energy_above_hull_meV_per_atom": 28, "magnetic_order": "none"}, "run_times": {"this_property": ["Our DFT code, r²SCAN single point with Bader charges (6 atoms, 864 k-points): 21 s on 4 vCPUs (Intel Xeon)."]}}